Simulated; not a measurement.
{"formula": "Zr3Sn", "space_group": "Pm-3n", "property": "surface energy and work function", "of": {"face": "(2 1 1)", "termination": "Zr, with ZrSn at 0.58 Å beneath it as cut"}, "method": {"name": "r²SCAN on a slab", "program": "dft", "known_error": "In our r²SCAN tests on four faces of Fe and Ni, work functions were 0.25 to 1.0 eV too low, and Fe's mean surface energy matched measurement; other magnets' are untested."}, "notes": ["The slab was started in the crystal's magnetic order, and no other was tried at the face.", "The surface stress is rough: in our test on one face of a metal, it went from 0.8 to 1.9 N/m with the mesh and the thickness.", "The cut breaks 25.7 Zr–Zr (2.82 to 3.45 Å) and 20.6 Zr–Sn (3.15 Å) bonds per nm², for the two new faces together.", "The slab is bare and stoichiometric. A learned potential (PET-OMat) chose its cut and starting positions, from which r²SCAN relaxed it. A reconstruction may have been missed, and no other thickness was tried.", "The values leave out spin–orbit coupling."], "caution": "The crystal's structure or ground state is in some doubt; see the notes after the results.", "values": {"surface_energy_J_per_m2": 1.53, "work_function_eV": 3.61, "tensile_surface_stress_averaged_over_directions_N_per_m": 1.8, "outer_atoms_move_out_from_slab_middle_A": {"Zr": -0.24}}, "structure": {"cell": {"a": 5.637}, "sites": [["Zr", "6c", 0.25, 0, 0.5], ["Sn", "2a", 0, 0, 0]], "relaxed_in": "r²SCAN", "starting_structure": "a calculated one from the Materials Project", "slab": {"atoms": 40, "thickness_A": 11.5, "surface_cell": {"a": 7.97, "b": 9.76, "gamma": 90.0}}}, "ground_state": {"method": "r²SCAN", "program": "dft", "energy_above_hull_meV_per_atom": 24, "magnetic_order": "ferromagnetic"}, "notes_on_the_results": {"notes": ["The remaining notes are on the crystal's structure and ground state.", "DFT often gives a metal weak moments that the real one lacks, so this one's may not be real."]}, "run_times": {"this_property": ["The learned potential PET-OMat, first guess at the structure, which DFT may not use (8 atoms): 10 s on 4 vCPUs (AMD EPYC).", "The learned potential PET-OMat, screening and relaxations of candidate slabs, 3 runs (at most 96 atoms): from 35 s (1 face) to 1.7 min (8 faces) on 16 vCPUs, summing to 3.0 min.", "r²SCAN relaxation in a fixed cell, 5 runs (spin-polarised, cell with vacuum, 5 steps): from 51 s (16 atoms, 49 k-points) to 7.9 min (24 atoms, 35 k-points) on 16 vCPUs, summing to 15 min.", "r²SCAN single point, 6 runs (spin-polarised): from 28 s (16 atoms, 588 k-points) to 5.2 min (24 atoms, 70 k-points, cell with vacuum) on 16 vCPUs (AMD EPYC), summing to 15 min.", "r²SCAN single point, 3 runs (8 atoms, spin-polarised): from 56 s (1,200 k-points) to 4.3 min (1,218 k-points) on 4 vCPUs (AMD EPYC), summing to 7.5 min.", "Together these used 9.3 vCPU-hours.", "These runs were for 5 cuts of its faces together."]}}